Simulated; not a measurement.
{"formula": "CaLa2Au3", "space_group": "P4/mmm", "property": "optical response and colour of a metal", "method": {"name": "r²SCAN", "program": "dft", "known_error": "In our tests on 21 metals, its reflectance near 633 nm missed the measured one by 4 percentage points in the median, but by 19 to 28 in copper, TiN and AuAl₂, and in an earlier test by 38 in VN."}, "notes": ["The spectrum is that of independent particles, without local fields or spin–orbit coupling. The free electrons' damping isn't calculated, but taken as 0.1 eV. The transitions between bands are smeared by 0.1 eV, and their lifetimes, which would smooth peaks and dips, are left out.", "A reflectance is a flat surface's at normal incidence, and the colour is that of its mirror reflection in daylight. They and ε are means over polarisations. The film is free-standing and has that mean ε, and the sunlight is AM1.5G. The sphere is far smaller than the wavelength, and a value for a range is a mean over photon energy. The dip is the lowest clear local minimum from 390 to 750 nm, and its place is only rough.", "r²SCAN puts the filled d bands of Au too high, so any transitions from them begin too low, in a true metal by some tenths of an eV. r²SCAN misplaces the f levels of La, so the transitions from or to them are unreliable.", "The lowest plasmon is taken as the first energy at which ε₁ rises through zero with an ε₂ under 2, or under 5 if that zero is sharp. The strongest peak of energy loss can lie far higher. Over 8 eV ε₁ often grazes zero, so the plasmon can be many eV wide, and another zero could have counted. Its energy hasn't been tested against measurement."], "values": {"unscreened_plasma_energy_of_free_electrons_eV": 4.75, "least_unscreened_plasma_energy_over_polarisations_eV": 3.93, "polarisation_of_plasmon_and_onset": "across c", "lowest_plasmon_eV": 11.63, "interband_onset_eV": null, "reflectance_percent": {"450 nm": 37, "550 nm": 65, "633 nm": 63, "650 nm": 62}, "permittivity_at_633_nm": {"ε1": -8.4, "ε2": 13}, "dip_in_reflectance": {"wavelength_nm": 410, "reflectance_percent": 22}, "interband_ε2": {"0.5 eV": 57, "0.75 eV": 41, "1 eV": 30, "1.25 eV": 19, "1.5 eV": 14, "2 eV": 12, "3 eV": 3.8, "5 eV": 7.9}, "plasmonic_quality_−ε1/ε2_at_633_nm": 0.67, "colour_CIELAB": {"L*": 84, "a*": -9, "b*": 25, "C*": 27}, "sunlight_absorbed_by_an_opaque_piece_percent": 36, "daylight_through_a_10_nm_film_percent": 44, "width_of_hyperbolic_range_eV": 0.0, "absorption_of_a_small_sphere_in_water_um2_per_um3": {"400 to 700 nm": 37, "700 to 1350 nm": 6.1}, "mean_interband_ε2_from_800_to_2500_nm": 30}, "structure": {"cell": {"a": 3.723, "c": 11.215}, "sites": [["Ca", "1a", 0, 0, 0], ["La", "2g", 0, 0, 0.3272], ["Au", "1d", 0.5, 0.5, 0.5], ["Au", "2h", 0.5, 0.5, 0.1657]], "relaxed_in": "r²SCAN", "starting_structure": "a calculated one from the Alexandria database"}, "ground_state": {"method": "r²SCAN", "program": "dft", "energy_above_hull_meV_per_atom": 55, "magnetic_order": "none"}, "notes_on_the_results": {"notes": ["The free electrons' plasma energy is 4.75 eV (5.1 across c and 3.9 along c). The plasmon is given for light polarised across c, where the crystal conducts best. That polarisation's ε₁ first rises through zero at 2.91 eV, but with an ε₂ of 3.4 that is too damped to count as a plasmon. With such a loss a zero counts only if its width is under a fifth of its energy, and this one's width is 0.64 eV. The lowest zero that is sharp, or has little loss, is the plasmon at 11.63 eV.", "Up to 8 eV, the mean ε₂ of the transitions between bands has a local peak of 8.7 at 4.8 eV. For light polarised across c, the ε₂ of the transitions between bands is already over 1 at 0.3 eV, the lowest energy that is looked at, so no onset is given. A clear window, in which it stays under 1 just above the plasmon, is looked for only where the plasmon lies under 5 eV.", "Between 0.5 and 5 eV, a small sphere of it in water absorbs with its most prominent peak at 2.64 eV, where its cross-section for each volume is 72 μm² per μm³ and ε is −3.2 + 3.7i for the polarisation that absorbs most. The sphere's plasmon needs ε₁ near −3.5 and a small ε₂.", "From 5.35 eV to 5.78 eV, ε₁ is negative for one polarisation and positive for another, and that is the widest of several such stretches. But to count as hyperbolic it has to be larger in size than ε₂ in both, and no such range is 0.05 eV wide. Within that stretch it comes nearest at 5.64 eV, where ε is 0.70 + 6.4i across c and −0.90 + 6.5i along c."]}, "run_times": {"this_property": ["r²SCAN single point with independent-particle optics (6 atoms, 384 k-points, 192-point k-mesh for the optics, 120 bands, k·p interpolation between the k-points): 42 s on 4 vCPUs (AMD EPYC)."]}}